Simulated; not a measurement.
{"formula": "Sr2Ag4Sb3As", "space_group": "P-4m2", "property": "electric field gradients and quadrupole couplings", "method": {"name": "r²SCAN+rVV10", "program": "dft", "known_error": "In our tests on 74 crystals, 83 quadrupole couplings of various elements lay typically 10% from the measured ones, and within 25% four times in five, though small ones can be far off."}, "notes": ["The gradients are for atoms at rest. Vzz is the tensor's principal value of largest size. A coupling is the size of eQVzz/h, for the isotope's tabulated quadrupole moment Q (Stone, IAEA, INDC(NDS)-0833, 2021). A site's number counts its element's sites in the structure's order.", "Spin–orbit coupling is left out, which can move the gradients at and beside Sb. In our tests it moved some heavy elements' by next to nothing, and Bi's in Bi₂Se₃ by over half."], "values": {"sites": {"Sr": {"Vzz_1e21_V_per_m2": 1.83, "asymmetry": 0.11, "isotope": "87Sr", "quadrupole_coupling_size_MHz": 13.5, "highest_NQR_line_MHz": 2.25}, "Ag1": {"Vzz_1e21_V_per_m2": -1.72, "asymmetry": 0.0}, "Ag2": {"Vzz_1e21_V_per_m2": -1.85, "asymmetry": 0.0}, "Ag3": {"Vzz_1e21_V_per_m2": -6.24, "asymmetry": 0.14}, "Sb1": {"Vzz_1e21_V_per_m2": -27.8, "asymmetry": 0.0, "isotope": "121Sb", "quadrupole_coupling_size_MHz": 364, "highest_NQR_line_MHz": 109}, "Sb2": {"Vzz_1e21_V_per_m2": -1.5, "asymmetry": 0.43, "isotope": "121Sb", "quadrupole_coupling_size_MHz": 19.8, "highest_NQR_line_MHz": 5.73}, "As": {"Vzz_1e21_V_per_m2": -17.2, "asymmetry": 0.0, "Vzz_axis": "along c", "isotope": "75As", "quadrupole_coupling_size_MHz": 129, "highest_NQR_line_MHz": 64.7}}}, "structure": {"cell": {"a": 4.596, "c": 11.722}, "sites": [["Sr", "2g", 0, 0.5, 0.2507], ["Ag", "1a", 0, 0, 0], ["Ag", "1b", 0.5, 0.5, 0], ["Ag", "2g", 0, 0.5, 0.6321], ["Sb", "1c", 0.5, 0.5, 0.5], ["Sb", "2g", 0, 0.5, 0.8603], ["As", "1d", 0, 0, 0.5]], "relaxed_in": "r²SCAN+rVV10", "starting_structure": "a calculated one from the Alexandria database"}, "ground_state": {"method": "r²SCAN+rVV10", "program": "dft", "energy_above_hull_meV_per_atom": 54, "magnetic_order": "none"}, "notes_on_the_results": {"notes": ["By Löwdin's projections, As's p orbital along the axis of Vzz holds 1.43 electrons, and the two across it 1.14 each on average. These counts move charge from anions to cations, so they compare only between sites with like neighbours, and to about 0.03 electron. In our tests such counts followed large changes of a gradient, but not always those of about 10%.", "At Sr, Ag1, Ag2, Ag3, Sb1 and Sb2, a coarser mesh of k-points may change the gradient by up to a quarter, or by 0.04 × 10²¹ V/m² where it is small."]}, "run_times": {"this_property": ["r²SCAN+rVV10 single point with electric field gradients, 2 runs (10 atoms): 18 s (768 k-points) and 32 s (1,620 k-points) on 16 vCPUs (AMD EPYC).", "r²SCAN+rVV10 single point (10 atoms, 384 k-points): 59 s on 4 vCPUs (AMD EPYC).", "Together these used 17 vCPU-minutes."]}}